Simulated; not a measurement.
{"formula": "Ba2PdAu3", "space_group": "Pmm2", "property": "relaxed structure and formation energy", "method": {"name": "r²SCAN", "program": "our DFT code", "known_error": "On alloys and other crystals with few anions or none in our tests, it missed measured formation enthalpies by 0.05 eV per atom and volumes by 1.5% on average. Its competing phases and elements may have used any of our builds. Put on one zero, their energies agreed within 0.13 meV per atom in nine of ten, but about one magnetic run in fifty ended in another state."}, "notes": ["A learned potential took the relaxation's first steps, and DFT finished it. No distortion of lower symmetry was looked for, except any that an order of spins or orbitals brings, so the crystal may be unstable against one.", "The values with spin–orbit coupling rest on a further run, with no atom moved. All the others leave it out. In our tests on six compounds, our DFT code and VASP differed by 0.01 eV per atom on average in the coupling's effect on the formation energy.", "The hull is built from a list of measured and predicted phases of these elements, in the same method. Most of those were relaxed by a learned potential and then loosely by DFT, which in a few left the potential's cell as it was.", "In our tests the cohesive energies of 22 transition metals missed by 0.4 eV per atom on average, and a compound carries its elements' errors in proportion.", "The states at the Fermi level are averaged over about 0.1 eV.", "A label such as Ba1 counts that element's sites, in the structure's order.", "The formation energy is relative to bcc Ba, fcc Pd (ferromagnetic in r²SCAN, unlike the real metal; the moments lower that metal by about 10 meV per Pd atom) and fcc Au.", "Our list of phases has no other structure of this formula, so none was compared."], "structure": {"cell": {"a": 4.277, "b": 4.748, "c": 8.238}, "sites": [["Ba", "1a", 0, 0, 0], ["Ba", "1b", 0, 0.5, 0.4864], ["Pd", "1c", 0.5, 0, 0.3224], ["Au", "1c", 0.5, 0, 0.6503], ["Au", "1d", 0.5, 0.5, 0.1657], ["Au", "1d", 0.5, 0.5, 0.8271]], "relaxed_in": "r²SCAN", "before_relaxation": {"source": "a calculated one from the Alexandria database", "space_group": "Pmm2", "cell": {"a": 4.305, "b": 4.806, "c": 8.338}, "sites": [["Ba", "1a", 0, 0, 0], ["Ba", "1b", 0, 0.5, 0.4863], ["Pd", "1c", 0.5, 0, 0.3225], ["Au", "1c", 0.5, 0, 0.6504], ["Au", "1d", 0.5, 0.5, 0.1652], ["Au", "1d", 0.5, 0.5, 0.8273]]}}, "values": {"formation_energy_eV_per_atom": -0.756, "energy_above_hull_meV_per_atom": 18, "cohesive_energy_eV_per_atom": 3.83, "band_gap_eV": 0.0, "states_at_fermi_level_per_eV_per_atom": 0.33, "unenhanced_sommerfeld_coefficient_mJ_per_K2_per_mol_of_atoms": 0.79, "density_g_per_cm3": 9.65, "volume_Å3_per_atom": 27.88, "magnetic_order": "none", "formation_energy_with_spin_orbit_eV_per_atom": -0.743, "band_gap_with_spin_orbit_eV": 0.0, "states_at_fermi_level_with_spin_orbit_per_eV_per_atom": 0.34, "dimensions_of_bonding": 3, "is_polar": true, "nearest_neighbours_Å": {"Pd–Au": 2.7, "Au–Au": 2.79, "Ba–Au": 3.4, "Ba–Pd": 3.41}, "neighbours": {"Ba1": "2 Pd at 3.41 Å and 10 Au (4 at 3.47, 4 at 3.50 and 2 at 3.59 Å)", "Ba2": "8 Au (2 at 3.40, 4 at 3.47 and 2 at 3.53 Å) and 4 Pd at 3.47 Å", "Pd": "3 Au at 2.70 Å and 6 Ba (2 at 3.41 and 4 at 3.47 Å)", "Au1": "1 Pd at 2.70 Å, 2 Au at 2.79 Å and 6 Ba (4 at 3.47 and 2 at 3.59 Å)", "Au2": "2 Pd at 2.70 Å, 1 Au at 2.79 Å and 6 Ba (2 at 3.40 and 4 at 3.47 Å)", "Au3": "3 Au at 2.79 Å and 6 Ba (4 at 3.50 and 2 at 3.53 Å)"}, "lowest_mixture_of_other_formulas": [{"formula": "BaAu2", "space_group": "P6/mmm", "share_of_atoms": 0.75, "formation_energy_eV_per_atom": -0.816, "structure_is_from": "the Materials Project"}, {"formula": "BaPd2", "space_group": "Fd-3m", "share_of_atoms": 0.25, "formation_energy_eV_per_atom": -0.648, "structure_is_from": "the Materials Project"}], "energy_above_that_mixture_meV_per_atom": 18}, "notes_on_the_results": {"notes": ["The relaxed crystal is itself among the listed phases, one from Alexandria.", "No lower state came from starting with parallel or opposed spins."]}, "run_times": {"relaxation_and_ground_state": ["The learned potential PET-MAD, first guess at the structure, which DFT may not use (6 atoms): 11 s on 4 vCPUs (AMD EPYC).", "Our DFT code, r²SCAN single point, 12 runs: from 8 s (6 atoms, 192 k-points, light settings) to 47 s (12 atoms, 112 k-points, spin-polarised, light settings) on 4 vCPUs (AMD EPYC), summing to 4.4 min.", "Our DFT code, r²SCAN single point (12 atoms, 128 k-points, spin-polarised, light settings): 15 s on 16 vCPUs (AMD EPYC).", "Our DFT code, r²SCAN relaxation (6 atoms, 252 k-points, 4 steps): 18 s on 4 vCPUs (AMD EPYC).", "Our DFT code, r²SCAN single point with band energies (6 atoms, 280 k-points, bands at 254 k-points): 11 s on 16 vCPUs (AMD EPYC).", "Our DFT code, r²SCAN single point with density of states (6 atoms, 108 k-points, 864-point k-mesh for the density of states): 23 s on 4 vCPUs (AMD EPYC).", "Our DFT code, r²SCAN+SOC single point with density of states (6 atoms, 108 k-points, 864-point k-mesh for the density of states): 30 s on 16 vCPUs (AMD EPYC).", "Together these used 36 vCPU-minutes."]}}